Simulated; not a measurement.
{"formula": "WOF4", "space_group": "I4", "property": "point defect", "of": {"defect": "interstitial W"}, "method": {"name": "r²SCAN+rVV10 supercell at one k-point, searched from several starting structures in PBEsol, corrected for its size, and set against HSE06's band edges", "program": "VASP 6.6.1, with our DFT code for the band edges and the permittivity, and pydefect 0.10.1 for the correction"}, "notes": ["Charges from +6 to −4 were calculated, in a supercell of 60 atoms whose images lie 9.8 Å apart. There, at one mean-value k-point, away from Γ, VASP relaxed 33 defect structures with PBEsol, and then, with r²SCAN+rVV10, the best at each charge that the defect held. A relaxation stops, often at its first step in the second functional, once it is predicted to gain under 4 meV more in the first or 8 meV in the second, and that gain is counted. One that runs out of steps may have up to 50 meV left. The size correction (after Kumagai and Oba) uses a static permittivity of 4.0 to 5.6 by axis.", "Each charge's spin was chosen at a k-point that splits degenerate levels, and in PBEsol unless another came close there, so a higher one may be the true one. Only its likeliest places were calculated, so a lower one may have been missed. Only the nearest neighbours are listed, so longer bonds may be left out.", "The remaining notes are on the crystal's structure and ground state.", "In a wide-gap oxide of Ti, V, Nb, Ta, Mo or W, the gap in r²SCAN+rVV10 is typically 0 to 15% below the measured edge of absorption, by our tests.", "With spin–orbit coupling a gap in r²SCAN+rVV10 is usually too narrow, so it needn't be nearer the real one than the gap without."], "caution": "Some of these results are doubtful; see the notes after them.", "structure": {"cell": {"a": 6.317, "c": 3.955}, "sites": [["W", "2a", 0, 0, 0], ["O", "2a", 0, 0, 0.4346], ["F", "8c", 0.0857, 0.2746, 0.9186]], "relaxed_in": "r²SCAN+rVV10", "starting_structure": "a calculated one from the Materials Project"}, "values": {"stable_charges": null, "transition_levels": null, "formation_energy_with_fermi_level_at_valence_band_top_eV": null, "formation_energy_with_fermi_level_in_mid_gap_eV": null}, "ground_state": {"method": "r²SCAN+rVV10", "program": "our DFT code", "energy_above_hull_meV_per_atom": 0, "magnetic_order": "none"}, "notes_on_the_results": {"notes": ["The band edges are HSE06's, by our DFT code, 6.3 eV apart. Aligned by the mean electrostatic potential, HSE06's valence-band top lies 0.89 eV below r²SCAN+rVV10's, and its conduction-band bottom 0.50 eV above r²SCAN+rVV10's, whose gap is 4.89 eV with the supercell's settings. These values leave out spin–orbit coupling, which narrows the ground state's gap by 0.13 eV. Unless it is said below, a deep level stays put while those edges move, so its depth changes by that edge's shift.", "The defect's levels aren't settled, since at a charge of −1 and −3 a run didn't finish or didn't settle, and at a charge of +6 the whole cell rearranged. Started from the same rearrangement, the perfect supercell gains nothing that matters in PBEsol, so the rearrangement is the defect's own, and reaches too far for this cell.", "The study goes on without counting those runs of the defect, so none of the numbers below is settled. That leaves no calculated state at a charge of +6, −1 and −3, though one there may be stable. It may lie far lower, so any formation energy below may be far too high, and any charge beyond those that were calculated is a guess. As the Fermi level rises through the gap, the defect's charge goes from +5 to +4, then +3, then +2, then +1, then 0, then −2. (+5/+4) lies 0.54 eV above the valence-band top and 5.74 eV below the conduction-band bottom. (+4/+3) lies 1.94 eV above the valence-band top and 4.34 eV below the conduction-band bottom. (+3/+2) lies 2.94 eV above the valence-band top and 3.34 eV below the conduction-band bottom. (+2/+1) lies 3.27 eV above the valence-band top and 3.01 eV below the conduction-band bottom. (+1/0) lies 4.81 eV above the valence-band top and 1.47 eV below the conduction-band bottom. (0/−2) isn't settled: at a charge of −1, a state that holds its hole may be missing. Whatever that state's energy, the charges 0 and −2 cross 5.99 eV above the valence-band top and 0.29 eV below the conduction-band bottom. The charge of 0 may not be stable at all, since the state at a charge of −1 may lie lower.", "At a charge of +4, with two unpaired electrons and 89% of the atoms' spin on one W, it has 6 F at 1.92 to 2.04 Å. At a charge of +3, with three unpaired electrons and 88% of the atoms' spin on one W, it has 6 F at 1.99 to 2.09 Å. At a charge of +5, with one unpaired electron and 83% of the atoms' spin on one W, it has 6 F at 1.85 to 1.96 Å, and 4 F atoms have moved 0.5 to 0.7 Å towards it. At a charge of +2, it has 1 O at 1.87 Å and 5 F at 1.98 to 2.15 Å. At a charge of +1, with one unpaired electron and 74% of the atoms' spin on one W, it has 1 O at 2.02 Å and 5 F at 2.03 to 2.08 Å.", "Formation energy, not settled: 0.50 eV with the Fermi level in mid-gap (−11.21 eV at the valence-band top and 1.71 eV at the conduction-band bottom), under the conditions of growth that favour the defect most, with a chemical potential, counted from the element at 0 K, of 0.00 eV for W, in equilibrium with elemental W. Under the conditions that favour it least, it costs 6.67 eV more. Where the energy is below zero, the defect would form until it had moved the Fermi level.", "At a charge of +1 the defect can capture a hole from the valence-band top, which frees 3.27 eV. Its luminescence isn't settled, since its levels aren't, so these numbers are only for information. The atoms then move, by 8.9 amu^½ Å in mass-weighted distance, and give 0.94 eV to phonons, so the emission peaks at 2.33 eV. Of that relaxation, 0.34 eV is the correction for the cell's size, mostly for the ions' polarisation beyond it. The motion and its forces are only those within the cell. By the forces that set off that motion, the phonons' mean energy is 52 meV, and so the Huang–Rhys factor is 18. That makes the band 0.52 eV wide at half its height in the cold, and 0.60 eV at 300 K. The two states' parabolas cross 1.4 eV up, which is the classical barrier to capture without light. Any error in HSE06's gap passes into these energies.", "At a charge of +6 at least one starting structure didn't settle, or rearranged the whole cell, and is left out. Where W has a partly filled d or f shell, its levels are less sure, since r²SCAN misplaces such a shell. The spin isn't settled, since with two unpaired electrons the charge of +2 lies only about 0.01 eV higher than with none. At a charge of +5 the correction for the cell's size is 10.3 eV. It takes the charge as a point, and hasn't been tested here at so high a charge, so what rests on that state is less sure than usual.", "These further numbers aren't settled. A state at a charge of +6 isn't counted, since the whole cell rearranged. If it is counted, then by r²SCAN+rVV10's own states, at +6, +5, +4, +3, +2, +1, 0, −2 and −4, (+6/+4) lies 1.45 eV above the valence-band top."], "on_the_method": {"known_error": "This sort of defect wasn't checked systematically, but donors' levels deeper than 0.1 eV were 0.4 eV from measured ones on average, and anion vacancies' 0.6 eV; formation energies were 0.5 eV off for Schottky and Frenkel pairs, nearly all in halides, and a like calculation of neutral oxygen vacancies was 0.8 eV off."}}, "run_times": {"this_property": ["Our DFT code, r²SCAN single point, 2 runs (6 atoms): 5 s (108 k-points) and 9 s (500 k-points) on 4 vCPUs (AMD EPYC).", "Our DFT code, r²SCAN single point with band energies, 3 runs (6 atoms, 108 k-points): from 6 s (bands at 59 k-points) to 10 s (bands at 113 k-points) on 4 vCPUs (AMD EPYC), summing to 22 s.", "Our DFT code, HSE06 single point with band energies (6 atoms, 81 k-points, bands at 5 k-points): 18 s on 16 vCPUs (AMD EPYC).", "Our DFT code, r²SCAN single point with band energies (6 atoms, 360 k-points, bands at 4 k-points): 7 s on 4 vCPUs (AMD EPYC).", "Our DFT code, r²SCAN DFPT Γ-point phonons, permittivity and Born charges with their ground state (6 atoms, 108 k-points, further k-points of its own for the field's response): 46 s on 4 vCPUs (Intel Xeon Platinum 8223CL).", "pydefect, finite-size charge corrections, 43 runs: 2 to 4 s each on 4 vCPUs, summing to 97 s.", "Its runs, timed or not, include those on the perfect crystal, and any on an element, but not those behind its hull of competing phases."]}}